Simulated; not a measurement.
{"formula": "MgRhIrGa", "space_group": "F-43m", "property": "optical response and colour of a metal", "method": {"name": "r²SCAN", "program": "dft", "known_error": "In our tests on 21 metals, its reflectance near 633 nm missed the measured one by 4 percentage points in the median, but by 19 to 28 in copper, TiN and AuAl₂, and in an earlier test by 38 in VN."}, "notes": ["The spectrum is that of independent particles, without local fields or spin–orbit coupling. The free electrons' damping isn't calculated, but taken as 0.1 eV. The transitions between bands are smeared by 0.1 eV, and their lifetimes, which would smooth peaks and dips, are left out.", "A reflectance is a flat surface's at normal incidence, and the colour is that of its mirror reflection in daylight. They and ε are means over polarisations. The film is free-standing and has that mean ε, and the sunlight is AM1.5G. The sphere is far smaller than the wavelength, and a value for a range is a mean over photon energy. The dip is the lowest clear local minimum from 390 to 750 nm, and its place is only rough.", "The lowest plasmon is taken as the first energy at which ε₁ rises through zero with an ε₂ under 2, or under 5 if that zero is sharp. The strongest peak of energy loss can lie far higher. Over 8 eV ε₁ often grazes zero, so the plasmon can be many eV wide, and another zero could have counted. Its energy hasn't been tested against measurement."], "structure": {"cell": {"a": 6.068}, "sites": [["Mg", "4a", 0, 0, 0], ["Rh", "4c", 0.25, 0.25, 0.25], ["Ir", "4d", 0.75, 0.75, 0.75], ["Ga", "4b", 0.5, 0.5, 0.5]], "relaxed_in": "r²SCAN", "starting_structure": "a calculated one from the Open Quantum Materials Database"}, "values": {"unscreened_plasma_energy_of_free_electrons_eV": 6.53, "lowest_plasmon_eV": 19.59, "interband_onset_eV": null, "reflectance_percent": {"450 nm": 44, "550 nm": 51, "633 nm": 52, "650 nm": 52}, "permittivity_at_633_nm": {"ε1": -1.3, "ε2": 16}, "dip_in_reflectance": {"wavelength_nm": 440, "reflectance_percent": 43}, "interband_ε2": {"0.5 eV": 22, "0.75 eV": 15, "1 eV": 11, "1.25 eV": 10, "1.5 eV": 12, "2 eV": 15, "3 eV": 12, "5 eV": 4.8}, "plasmonic_quality_−ε1/ε2_at_633_nm": 0.08, "colour_CIELAB": {"L*": 76, "a*": -2, "b*": 5, "C*": 5}, "sunlight_absorbed_by_an_opaque_piece_percent": 40, "daylight_through_a_10_nm_film_percent": 29, "absorption_of_a_small_sphere_in_water_um2_per_um3": {"400 to 700 nm": 19, "700 to 1350 nm": 7.9}, "mean_interband_ε2_from_800_to_2500_nm": 13}, "ground_state": {"method": "r²SCAN", "program": "dft", "energy_above_hull_meV_per_atom": 2, "magnetic_order": "none"}, "notes_on_the_results": {"notes": ["The mean ε₁ first rises through zero at 2.77 eV, but with an ε₂ of 11 that is too damped to count as a plasmon. The lowest zero that is sharp, or has little loss, is the plasmon at 19.59 eV.", "Up to 8 eV, the mean ε₂ of the transitions between bands has local peaks of 16 at 1.8 eV and 8.0 at 5.5 eV. It is already over 1 at 0.3 eV, the lowest energy that is looked at, so no onset is given. A clear window, in which it stays under 1 just above the plasmon, is looked for only where the plasmon lies under 5 eV.", "Between 0.5 and 5 eV, a small sphere of it in water absorbs with its most prominent peak at 4.68 eV, where its cross-section for each volume is 66 μm² per μm³ and ε is −0.19 + 5.6i. The sphere's plasmon needs ε₁ near −3.5 and a small ε₂."]}, "run_times": {"this_property": ["r²SCAN single point with independent-particle optics (4 atoms, 1,024 k-points, 29 empty bands, k·p interpolation between the k-points): 2.1 min on 4 vCPUs (AMD EPYC)."]}}